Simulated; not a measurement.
{"formula": "BaZr(AsO4)2", "space_group": "C2/m", "property": "relaxed structure and formation energy", "method": {"name": "r²SCAN", "program": "dft", "known_error": "On oxides and halides in our tests, it missed measured formation enthalpies by 0.07 eV per atom and volumes by 1% on average. Its competing phases and elements may have used one too. Put on one zero, their energies agreed within 0.13 meV per atom in nine of ten, but about one magnetic run in fifty ended in another state."}, "notes": ["The hull is built from a list of measured and predicted phases of these elements, in the same method. Most of those were relaxed by a learned potential and then loosely by DFT, which in a few left the potential's cell as it was.", "In our tests the cohesive energies of 22 transition metals missed by 0.4 eV per atom on average, and a compound carries its elements' errors in proportion.", "A label such as O1 counts that element's sites, in the structure's order.", "The formation energy is relative to bcc Ba, ω-Zr (lower in r²SCAN than its usual form), black As (not its usual form) and O₂ molecules.", "Our list of phases has no other structure of this formula, so none was compared.", "The relaxed crystal is itself among the listed phases, one from the Materials Project.", "The gap in r²SCAN is typically 20 to 30% too narrow, by our tests."], "caution": "Some of these results are doubtful; see the notes after them.", "values": {"formation_energy_eV_per_atom": -2.393, "energy_above_hull_meV_per_atom": 0, "cohesive_energy_eV_per_atom": 5.41, "band_gap_eV": 4.51, "gap_is_direct": true, "least_direct_gap_eV": 4.51, "density_g_per_cm3": 4.37, "volume_Å3_per_atom": 16.04, "magnetic_order": "none", "dimensions_of_bonding": 3, "is_polar": false, "nearest_neighbours_Å": {"As–O": 1.66, "Zr–O": 2.04, "Ba–O": 2.79}, "neighbours": {"Ba": "10 O (2 at 2.79, 4 at 2.82 and 4 at 3.31 Å)", "Zr": "6 O (2 at 2.04 and 4 at 2.11 Å) [ZrO₆ octahedron, angles 84 to 96°]", "As": "4 O (1 at 1.66, 1 at 1.68 and 2 at 1.70 Å) [AsO₄ tetrahedron, angles 106 to 117°]", "O1": "1 As at 1.68 Å and 1 Zr at 2.04 Å (As–O–Zr 144°)", "O2": "1 As at 1.66 Å and 3 Ba (1 at 2.79 and 2 at 3.31 Å)", "O3": "1 As at 1.70 Å, 1 Zr at 2.11 Å (As–O–Zr 135°) and 1 Ba at 2.82 Å"}, "shortest_distances_of_other_pairs_Å": {"Ba–Zr": 4.0}, "lowest_mixture_of_other_formulas": [{"formula": "BaZr4(AsO4)6", "space_group": "R-3", "share_of_atoms": 0.729, "formation_energy_eV_per_atom": -2.335, "structure_is_by_analogy": true}, {"formula": "Ba3(AsO4)2", "space_group": "R-3m", "share_of_atoms": 0.271, "formation_energy_eV_per_atom": -2.524, "structure_is_from": "the Materials Project"}], "energy_above_that_mixture_meV_per_atom": -7}, "structure": {"cell": {"a": 8.633, "b": 5.59, "c": 7.992, "beta": 93.53}, "sites": [["Ba", "2a", 0, 0, 0], ["Zr", "2c", 0, 0, 0.5], ["As", "4i", 0.3689, 0, 0.7183], ["O", "4i", 0.233, 0, 0.5587], ["O", "4i", 0.3069, 0, 0.9104], ["O", "8j", 0.0199, 0.2527, 0.3067]], "relaxed_in": "r²SCAN", "before_relaxation": {"source": "a calculated one from the Materials Project", "space_group": "C2/m", "cell": {"a": 8.783, "b": 5.676, "c": 8.108, "beta": 92.62}, "sites": [["Ba", "2a", 0, 0, 0], ["Zr", "2c", 0, 0, 0.5], ["As", "4i", 0.365, 0, 0.7167], ["O", "4i", 0.2323, 0, 0.555], ["O", "4i", 0.2995, 0, 0.9092], ["O", "8j", 0.0228, 0.2513, 0.3063]]}}, "notes_on_the_results": {"notes": ["A learned potential took the relaxation's first steps, and DFT finished it. Its relaxation looked for no distortion of lower symmetry, except any that an order of spins or orbitals brings. A separate calculation of its harmonic phonons, in the same method, gave an imaginary mode. That may mean that the crystal would distort at 0 K. These values are for the structure as given.", "Through its 10 O, Ba shares edges with 6 Ba, 2 Zr and 4 As, and corners with 2 As. Through its 6 O, Zr shares edges with 2 Ba, and corners with 6 As. Through its 4 O, As shares edges with 2 Ba, and corners with 1 Ba and 3 Zr.", "No moments survive from a start with parallel spins.", "The band gap is direct, at the zone-boundary point k = (1, 0, 0). The conduction bands are as low at the zone-boundary point k = (1, 0, −0.5), to within 0.01 eV. Here k is in the reciprocal axes of the conventional cell."]}, "run_times": {"relaxation_and_ground_state": ["The learned potential PET-MAD, first guess at the structure, which DFT may not use (12 atoms): 17 s on 4 vCPUs (Intel Xeon).", "r²SCAN single point, 2 runs (12 atoms): 15 s (48 k-points, spin-polarised) and 27 s (243 k-points) on 4 vCPUs (Intel Xeon).", "r²SCAN relaxation (12 atoms, 48 k-points, 6 steps): 9 s on 4 vCPUs (AMD EPYC 9R45).", "r²SCAN single point with band energies, 2 runs (12 atoms, 48 k-points): 7 s (bands at 38 k-points) and 36 s (bands at 105 k-points) on 4 vCPUs.", "Together these used 7.4 vCPU-minutes."]}}